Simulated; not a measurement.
{"material": "amorphous SiO₂/largely crystalline HfO₂ with an oxide layer of 50% B and 50% V", "family": "dipole layers between amorphous silica and largely crystalline hafnia", "design": {"dopant": "B", "codopant": "V", "share": 50}, "added_cations_1e14_per_cm2": {"B": 3.63, "V": 3.63}, "method": "Learned potentials made this structure. NEP89 quenched the two films, and PET-MAD relaxed them, and then, with every mass set to 25 u, melted the middle of the stack at 5000 K, held it at 3200 K for 4.5 ps, cooled it to 1400 K in 9 ps and then to 100 K, and relaxed it. r²SCAN at 500 eV (PAW, Γ point, dipole correction) then relaxed it for up to 12 steps, towards 0.12 eV/Å. Atoms tagged 0 stayed where the potentials put them, and those tagged 2 moved as one body. The undoped stacks' and crystalline oxides' values were calculated beforehand in the DFT code, with the same PAW files. A threshold shift is the vacuum step of a blank, which is the same stack with a layer of HfO₂, less this stack's.", "check_against_measurements": "This method missed its check: for six elements, differences between mean shifts were 0.32 V off, where 0.25 was allowed and predicting no change gives 0.44. That supports a large change's direction, and not its size. The other quantities are unchecked. No measured shift was compared for B. No measured shift was compared for V.", "limits": "There is no silicon channel, gate metal or fixed charge, and the layer was put at the interface by hand. The potentials have no explicit long-range electrostatics. PET-MAD's energies favour large dipoles more than r²SCAN's do, so it probably exaggerates differences between layers. The slab's free faces can set its gap. The melt's height is fixed by an assumed volume for each oxide, which the added thickness mostly repeats.", "note": "This is one small glass. Its step scatters from glass to glass by 0.6 to 1.2 V, depending on the layer, so only the mean of many is a prediction. A state's shares are as the DFT code divides it among the atoms, and another division would give other shares.", "zero_of_the_shifts": "The blank only adds HfO₂ to HfO₂, which should shift nothing, yet its vacuum step lies 0.26 ± 0.05 V from that of the stack with no layer, for an unknown cause. So the zero of these shifts is unsure by about that much, and those from the blank were mostly more negative than the measured ones. This layer's mean shift is negative from the blank and positive from the stack with no layer, so the calculation doesn't show which way it moves a threshold.", "threshold_shift_of_all_cells_V": {"mean": -0.164, "standard_error": 0.074, "cells": 119, "mean_from_the_stack_with_no_layer": 0.111}, "left_out_of_the_mean_because": "the gap was under 0.2 eV", "r2SCAN": {"vacuum_step_hafnia_less_silica_eV": -3.305, "slab_gap_eV": 0.113, "highest_filled_state_shares": {"O": 0.95, "Si": 0.05, "Hf": 0.0, "V": 0.0, "B": 0.0}, "lowest_empty_state_shares": {"O": 0.25, "Si": 0.0, "Hf": 0.02, "V": 0.72, "B": 0.0}, "threshold_shift_V": 1.678, "largest_force_left_eV_per_angstrom": 0.092, "dopants": {"B": {"effective_coordination_number": 2.93, "oxygen_bond_angstrom": 1.366, "share_of_its_oxygens_on_Si": 0.42, "share_of_its_oxygens_on_Hf": 0.42}, "V": {"effective_coordination_number": 4.29, "oxygen_bond_angstrom": 1.754, "share_of_its_oxygens_on_Si": 0.11, "share_of_its_oxygens_on_Hf": 0.67}}, "Si_O_Si_bridges": 45, "oxygens_on_one_Si": 7, "O_O_bonds": 0}, "structure_from_the_learned_potentials": {"cell_angstrom": [10.5, 10.5, 29.0], "elements": "O O O Si O Si Si Si O O O O O O Si O Si Si O O O O O O Si O Si O O Si Si Si O Si O O O Si Si O O O O O O O O Si O O O Si O Si O O O O O O Si O Si O Si O Si O Si O Si O O O O O O O Hf O O O O O O Hf Hf Hf O Hf O Hf O O Hf O O O O O O O O O O Hf O O Hf O O O O Hf O Hf Hf O O O O Hf O Hf O O Hf O O O Hf Hf O O Hf Hf Hf Hf O Hf Hf O O Hf V O O B O O B O O V O B O O O O O B O O V O O V", "tags": "101000111111111001111000110001010101111100111011101011100000001001110000112112112122122211111222121211211222112211112222212112211111212222212221111111111111111111111111", "positions_angstrom": [[5.552, 7.749, 11.54], [4.009, 0.845, 5.716], [9.158, 0.218, 11.649], [4.506, 9.771, 5.831], [3.148, 3.468, 6.183], [2.521, 4.906, 6.78], [3.039, 5.438, 9.795], [8.659, 3.006, 9.104], [3.617, 7.188, 13.296], [9.588, 5.578, 11.483], [5.306, 2.277, 10.563], [8.366, 8.434, 12.407], [1.424, 5.758, 10.171], [7.752, 6.043, 13.218], [2.64, 3.663, 12.293], [4.399, 2.02, 8.076], [7.486, 9.611, 6.022], [4.705, 1.174, 9.497], [0.874, 1.416, 11.089], [3.267, 0.709, 10.155], [4.424, 9.645, 13.114], [7.993, 0.663, 5.881], [10.472, 0.589, 6.265], [8.596, 8.468, 5.608], [4.933, 8.123, 12.949], [7.268, 6.41, 10.548], [9.773, 7.464, 6.164], [3.448, 8.718, 5.12], [9.188, 4.302, 8.293], [2.353, 0.921, 11.459], [3.411, 1.947, 6.778], [7.956, 5.512, 11.682], [0.634, 7.739, 5.274], [9.882, 1.662, 11.663], [2.069, 1.305, 7.437], [2.216, 10.163, 12.476], [1.082, 4.118, 12.251], [7.698, 7.602, 13.626], [0.69, 5.584, 11.621], [7.089, 3.233, 9.13], [2.666, 6.396, 6.072], [0.243, 10.16, 8.661], [8.48, 9.087, 9.66], [3.25, 4.202, 10.91], [9.792, 2.164, 13.248], [9.349, 5.873, 6.091], [5.636, 10.315, 9.429], [9.082, 9.171, 11.193], [10.49, 8.445, 10.611], [8.902, 1.745, 8.159], [5.378, 4.985, 9.98], [9.834, 4.478, 6.805], [3.822, 6.738, 10.259], [6.176, 3.649, 10.384], [9.267, 2.697, 10.573], [1.863, 9.152, 6.96], [10.144, 7.732, 7.741], [6.03, 9.548, 5.249], [9.42, 3.087, 5.999], [0.948, 4.583, 6.954], [9.185, 1.55, 6.559], [3.348, 5.159, 8.137], [5.557, 6.662, 10.241], [7.209, 9.273, 7.585], [2.166, 7.961, 5.845], [2.956, 2.096, 12.418], [9.989, 8.758, 9.035], [7.18, 4.052, 11.633], [1.078, 0.036, 7.321], [4.611, 9.432, 7.428], [5.838, 8.989, 8.383], [5.655, 7.423, 8.772], [0.462, 5.708, 18.208], [2.124, 7.128, 15.092], [1.669, 4.254, 23.828], [8.383, 6.01, 18.002], [8.346, 7.625, 19.95], [4.108, 0.745, 23.878], [1.618, 2.688, 19.806], [8.378, 2.393, 18.015], [1.704, 2.507, 21.871], [3.958, 3.77, 16.524], [1.668, 0.754, 23.824], [6.921, 7.748, 23.829], [0.695, 0.733, 20.128], [5.546, 4.248, 22.355], [0.297, 4.251, 22.352], [8.214, 5.997, 23.452], [0.564, 4.321, 20.324], [7.195, 2.511, 19.718], [9.119, 9.42, 18.288], [1.821, 5.986, 19.731], [1.206, 0.022, 17.792], [4.111, 4.247, 23.879], [5.545, 0.746, 22.356], [9.358, 0.75, 23.88], [9.334, 3.835, 15.872], [1.706, 9.499, 21.87], [8.317, 4.215, 19.736], [9.361, 4.249, 23.878], [0.387, 2.725, 18.259], [0.456, 7.744, 20.136], [9.677, 2.502, 22.062], [3.688, 9.947, 19.158], [1.901, 2.209, 15.472], [8.212, 9.497, 23.454], [9.682, 9.502, 22.065], [4.429, 2.497, 22.065], [7.408, 9.398, 19.761], [3.087, 6.121, 17.901], [6.956, 6.0, 21.869], [9.68, 5.999, 22.059], [5.828, 7.765, 20.213], [4.5, 7.64, 18.625], [3.005, 7.671, 19.987], [9.424, 4.181, 17.842], [8.211, 2.499, 23.455], [4.43, 9.496, 22.062], [6.957, 9.493, 21.872], [6.92, 4.251, 23.825], [1.67, 7.748, 23.822], [9.765, 0.906, 18.308], [1.707, 5.996, 21.866], [9.737, 7.481, 18.392], [2.806, 10.161, 14.769], [4.431, 5.997, 22.062], [0.295, 0.752, 22.355], [5.618, 5.935, 18.329], [3.014, 4.299, 19.765], [5.793, 4.242, 20.221], [1.756, 9.356, 19.534], [4.516, 4.23, 18.442], [9.362, 7.747, 23.875], [8.335, 0.738, 19.898], [0.298, 7.748, 22.35], [5.549, 7.746, 22.355], [2.962, 5.996, 23.451], [2.96, 2.498, 23.454], [4.11, 7.746, 23.879], [7.152, 5.918, 19.735], [2.962, 9.495, 23.453], [6.954, 2.497, 21.872], [6.918, 0.748, 23.825], [1.237, 0.199, 15.812], [4.598, 0.926, 18.711], [8.572, 7.944, 14.945], [3.163, 4.197, 13.797], [9.836, 8.135, 15.381], [9.893, 1.136, 16.127], [1.572, 4.871, 16.063], [2.345, 6.936, 13.642], [5.681, 2.548, 18.361], [4.42, 8.561, 16.829], [2.666, 3.7, 15.419], [6.171, 7.982, 14.01], [5.266, 9.534, 17.179], [6.258, 9.174, 18.089], [1.437, 8.041, 17.83], [1.303, 6.58, 12.852], [10.27, 7.123, 16.278], [7.617, 2.002, 14.919], [3.156, 10.001, 13.478], [4.962, 0.39, 17.078], [0.118, 9.197, 15.158], [9.147, 2.336, 14.942], [3.271, 1.984, 18.783], [5.752, 0.723, 20.11], [1.59, 6.638, 16.641]]}, "structure_after_r2SCAN": {"cell_angstrom": [10.5, 10.5, 29.0], "elements": "O O O Si O Si Si Si O O O O O O Si O Si Si O O O O O O Si O Si O O Si Si Si O Si O O O Si Si O O O O O O O O Si O O O Si O Si O O O O O O Si O Si O Si O Si O Si O Si O O O O O O O Hf O O O O O O Hf Hf Hf O Hf O Hf O O Hf O O O O O O O O O O Hf O O Hf O O O O Hf O Hf Hf O O O O Hf O Hf O O Hf O O O Hf Hf O O Hf Hf Hf Hf O Hf Hf O O Hf V O O B O O B O O V O B O O O O O B O O V O O V", "tags": "101000111111111001111000110001010101111100111011101011100000001001110000112112112122122211111222121211211222112211112222212112211111212222212221111111111111111111111111", "positions_angstrom": [[5.597, 7.737, 11.442], [4.009, 0.845, 5.716], [9.102, 0.175, 11.581], [4.506, 9.771, 5.831], [3.148, 3.468, 6.183], [2.521, 4.906, 6.78], [2.99, 5.435, 9.72], [8.624, 3.014, 9.061], [3.58, 7.218, 13.079], [9.531, 5.533, 11.44], [5.275, 2.232, 10.557], [8.299, 8.407, 12.34], [1.372, 5.75, 10.048], [7.664, 6.024, 13.16], [2.574, 3.572, 12.046], [4.399, 2.02, 8.076], [7.486, 9.611, 6.022], [4.704, 1.139, 9.459], [0.82, 1.323, 10.884], [3.257, 0.608, 10.045], [4.4, 9.676, 12.858], [7.993, 0.663, 5.881], [10.472, 0.589, 6.265], [8.596, 8.468, 5.608], [4.902, 8.146, 12.788], [7.256, 6.345, 10.483], [9.773, 7.464, 6.164], [3.448, 8.718, 5.12], [9.188, 4.302, 8.293], [2.287, 0.825, 11.287], [3.411, 1.947, 6.778], [7.906, 5.461, 11.634], [0.634, 7.739, 5.274], [9.854, 1.589, 11.492], [2.069, 1.305, 7.437], [2.13, 10.105, 12.355], [1.037, 4.073, 12.094], [7.585, 7.588, 13.526], [0.627, 5.541, 11.473], [7.053, 3.211, 9.102], [2.666, 6.396, 6.072], [0.243, 10.16, 8.661], [8.471, 9.04, 9.61], [3.159, 4.078, 10.664], [9.863, 2.09, 13.081], [9.349, 5.873, 6.091], [5.662, 10.303, 9.432], [9.048, 9.121, 11.134], [10.48, 8.428, 10.599], [8.902, 1.745, 8.159], [5.354, 4.939, 9.989], [9.834, 4.478, 6.805], [3.8, 6.684, 10.274], [6.143, 3.598, 10.363], [9.223, 2.711, 10.536], [1.863, 9.152, 6.96], [10.144, 7.732, 7.741], [6.03, 9.548, 5.249], [9.42, 3.087, 5.999], [0.948, 4.583, 6.954], [9.185, 1.55, 6.559], [3.348, 5.159, 8.137], [5.546, 6.609, 10.189], [7.209, 9.273, 7.585], [2.166, 7.961, 5.845], [2.856, 2.015, 12.248], [9.997, 8.753, 9.014], [7.142, 3.999, 11.621], [1.078, 0.036, 7.321], [4.611, 9.432, 7.428], [5.838, 8.989, 8.383], [5.655, 7.423, 8.772], [0.39, 5.54, 17.8], [2.104, 7.059, 14.824], [1.595, 4.051, 23.371], [8.32, 5.827, 17.599], [8.265, 7.438, 19.536], [4.034, 0.541, 23.421], [1.563, 2.485, 19.346], [8.306, 2.215, 17.619], [1.63, 2.304, 21.414], [3.877, 3.562, 16.131], [1.594, 0.55, 23.367], [6.847, 7.545, 23.372], [0.619, 0.541, 19.696], [5.472, 4.045, 21.898], [0.223, 4.047, 21.895], [8.14, 5.794, 22.995], [0.491, 4.117, 19.863], [7.115, 2.309, 19.274], [9.021, 9.231, 17.862], [1.759, 5.812, 19.297], [1.108, -0.164, 17.358], [4.037, 4.043, 23.422], [5.471, 0.543, 21.898], [9.284, 0.546, 23.423], [9.252, 3.711, 15.549], [1.632, 9.295, 21.413], [8.222, 4.028, 19.337], [9.287, 4.045, 23.421], [0.326, 2.521, 17.826], [0.38, 7.551, 19.726], [9.603, 2.298, 21.605], [3.617, 9.752, 18.663], [1.775, 2.093, 15.042], [8.138, 9.293, 22.997], [9.608, 9.298, 21.608], [4.355, 2.293, 21.608], [7.327, 9.205, 19.302], [3.01, 5.951, 17.476], [6.882, 5.796, 21.412], [9.606, 5.796, 21.602], [5.754, 7.577, 19.758], [4.429, 7.46, 18.162], [2.96, 7.486, 19.563], [9.374, 4.007, 17.492], [8.137, 2.295, 22.998], [4.356, 9.292, 21.605], [6.883, 9.29, 21.414], [6.846, 4.047, 23.368], [1.596, 7.544, 23.365], [9.681, 0.711, 17.889], [1.633, 5.792, 21.409], [9.655, 7.309, 17.983], [2.836, 10.056, 14.6], [4.357, 5.793, 21.605], [0.221, 0.549, 21.898], [5.541, 5.741, 17.884], [2.935, 4.107, 19.301], [5.711, 4.04, 19.776], [1.702, 9.171, 19.099], [4.451, 4.033, 18.012], [9.288, 7.544, 23.418], [8.248, 0.541, 19.479], [0.224, 7.544, 21.893], [5.475, 7.543, 21.898], [2.888, 5.792, 22.994], [2.886, 2.295, 22.996], [4.036, 7.542, 23.422], [7.073, 5.738, 19.28], [2.888, 9.292, 22.996], [6.88, 2.294, 21.415], [6.844, 0.544, 23.368], [1.137, 0.07, 15.396], [4.546, 0.733, 18.211], [8.446, 7.956, 14.856], [3.176, 4.147, 13.506], [9.782, 8.033, 15.061], [9.747, 0.943, 15.763], [1.495, 4.739, 15.679], [2.316, 6.933, 13.39], [5.608, 2.336, 17.908], [4.363, 8.345, 16.352], [2.593, 3.552, 15.034], [6.071, 8.003, 13.922], [5.226, 9.308, 16.684], [6.201, 8.948, 17.616], [1.36, 7.862, 17.484], [1.265, 6.558, 12.649], [10.241, 6.978, 15.883], [7.498, 1.912, 14.493], [3.141, 9.962, 13.287], [4.936, 0.175, 16.604], [0.107, 9.026, 14.714], [9.03, 2.212, 14.642], [3.208, 1.786, 18.312], [5.666, 0.509, 19.646], [1.527, 6.449, 16.281]]}, "run_times": ["melt and quench of 2 cells with the learned potential PET-MAD, 64 runs (168 atoms): 3,073 to 8,856 s each on 4 vCPUs (AMD EPYC, Intel Xeon).", "r²SCAN relaxation, 128 runs (168 atoms): 133 to 904 s each on 16 vCPUs (AMD EPYC, Intel Xeon).", "HSE06 single point, 4 runs (168 atoms): 426 to 1,150 s each on 16 vCPUs (AMD EPYC, Intel Xeon)."]}